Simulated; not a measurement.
{"formula": "TbPdTl", "space_group": "P-62m", "property": "orbital make-up of the electronic states", "method": {"name": "r²SCAN, with Löwdin's projections of the states", "program": "our DFT code", "known_error": "In our tests on 61 crystals, our DFT code and VASP agreed within 0.05 eV on a centre and 1 point on a share nine times in ten, but another choice of orbitals often changes a share by 10 to 60% of itself, and typically moves a centre by 0.1 eV, or by 0.3 for an early metal's d and 0.7 for a metal's p."}, "notes": ["Our DFT code projects the states on free atoms' orbitals, made orthogonal by Löwdin's method, and our own script averages over energy, so counts and shares are approximate.", "A shell's centre is the mean energy of the middle 80% of its filled states, over all its element's atoms, and its marks are the means around their 10% and 90% points. Its count includes its share of the bonds, so a formally empty shell has one too.", "Energies are from the Fermi level, and states are counted down to −12 eV, or −17 for Tb 5d, Tl 6s and Tl 6p. A shell may have gaps between its marks, so its centre is a mean and needn't be a level. Weight in a distant band can pull a mark far out, and the centre too.", "Densities of states are of both spins, and are converged to about 5%, except beside narrow peaks and in dips. Those at the Fermi level are averaged over about 0.1 eV, so beside a steep edge they take in its tail.", "The rest of the states lies in shells that aren't named, such as most elements' outer s, or in no orbital, as between the atoms. Most metals' empty p shells aren't projected on, so their neighbours' counts and shares take in part of that weight.", "The d shell of Tb is wide enough to take in part of the neighbours' states, so its weight in the filled states and at the Fermi level can be too high.", "These states are calculated without spin–orbit coupling, which would split Tl 6p.", "The remaining notes are on the crystal's structure and ground state.", "Tb is calculated as trivalent, with its 4f electrons held in the core, so their moment and levels are left out. Its PAW file is pslibrary's, regenerated with an added f projector that was set by agreement with VASP.", "The ground state's values with spin–orbit coupling are our DFT code's without it, plus the changes that VASP finds in r²SCAN, since our DFT code can't add it with our PAW files that hold 4f electrons in the core."], "caution": "The crystal's structure or ground state is in some doubt; see the notes after the results.", "values": {"filled_shells": {"Tb 5d": {"electrons_per_atom": 2.0, "centre_eV": -2.34, "lower_mark_eV": -6.4, "upper_mark_eV": -0.2}, "Pd 4d": {"electrons_per_atom": 9.3, "centre_eV": -3.22, "lower_mark_eV": -3.9, "upper_mark_eV": -2.3}, "Tl 6s": {"electrons_per_atom": 1.3, "centre_eV": -7.01, "lower_mark_eV": -8.5, "upper_mark_eV": -2.6}, "Tl 6p": {"electrons_per_atom": 2.2, "centre_eV": -2.26, "lower_mark_eV": -5.3, "upper_mark_eV": -0.3}}, "states_at_the_fermi_level_per_eV_per_atom": 0.77, "mean_states_per_eV_per_atom_in_ranges_from_the_fermi_level": {"−1.5 to 0 eV": 0.51, "−0.3 to 0 eV": 0.7, "0 to 0.3 eV": 0.52, "0 to 1.5 eV": 0.44}, "shares_at_the_fermi_level_percent": {"Tb 5d": 45, "Tl 6p": 37, "Pd 4d": 9, "Tl 6s": 1, "the rest": 9}, "states_at_the_fermi_level_per_eV_per_atom_of_its_element": {"Tb 5d": 1.03, "Pd 4d": 0.2, "Tl 6s": 0.029, "Tl 6p": 0.84}}, "structure": {"cell": {"a": 7.806, "c": 3.777}, "sites": [["Tb", "3f", 0.403, 0, 0], ["Pd", "1a", 0, 0, 0], ["Pd", "2d", "1/3", "2/3", 0.5], ["Tl", "3g", 0.7325, 0, 0.5]], "relaxed_in": "r²SCAN", "starting_structure": "a measured one from the Crystallography Open Database"}, "ground_state": {"method": "r²SCAN", "program": "our DFT code", "energy_above_hull_meV_per_atom": 0, "magnetic_order_without_4f_moments": "none"}, "notes_on_the_results": {"notes": ["Within 1.5 eV of the Fermi level the density of states, per eV and atom and averaged over about 0.1 eV, is highest (0.81) at −0.05 eV. It stays above half of that from −0.88 to +0.53 eV. Within 1.5 eV of the Fermi level it is lowest (0.25) at −1.45 eV.", "The remaining notes are on the crystal's structure and ground state.", "Learned potentials relaxed some other structures of this formula and put them higher, and DFT didn't calculate them, so one may still be lower."]}, "run_times": {"this_property": ["Our DFT code, r²SCAN single point with density of states (9 atoms, 360 k-points, 1,700-point k-mesh for the density of states): 29 s on 16 vCPUs (AMD EPYC)."]}}